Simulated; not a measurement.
{"formula": "ZrFe2SiP", "space_group": "I4mm", "property": "electric field gradients and quadrupole couplings", "method": {"name": "r²SCAN", "program": "dft", "known_error": "In our tests on 74 crystals, none a known magnet or with a U, 83 quadrupole couplings lay typically 10% from the measured ones, but small ones can be far off, and in four salts with nearly degenerate d orbitals Fe's Mössbauer splittings were mostly 1.6 to 3 times too large."}, "notes": ["The gradients are for atoms at rest. Vzz is the tensor's principal value of largest size. A coupling is the size of eQVzz/h, for the isotope's tabulated quadrupole moment Q (Stone, IAEA, INDC(NDS)-0833, 2021).", "The gradients are those of the magnetic state, whose order, uneven filling of the orbitals or slight distortion can give a site a gradient or an asymmetry that the structure's symmetry forbids. Where it makes a site's atoms differ, the largest is given. An NQR line leaves out the hyperfine field of that order, which would split it.", "The remaining notes are on the crystal's structure and ground state.", "r²SCAN puts the magnetic metals Cr, Fe and Co too low in energy beside many of their compounds, so one that has been made can seem unstable, most of all where that element is among its competing phases."], "caution": "Some of these results are doubtful; see the notes after them.", "values": {"sites": {"Zr": {"Vzz_1e21_V_per_m2": -5.68, "asymmetry": 0.0, "Vzz_axis": "along c", "isotope": "91Zr", "quadrupole_coupling_size_MHz": 24.2, "highest_NQR_line_MHz": 7.25}, "Fe": {"Vzz_1e21_V_per_m2": 1.17, "asymmetry": 0.37}, "Si": {"Vzz_1e21_V_per_m2": 2.62, "asymmetry": 0.0}, "P": {"Vzz_1e21_V_per_m2": 2.92, "asymmetry": 0.0}}}, "structure": {"cell": {"a": 3.78, "c": 9.203}, "sites": [["Zr", "2a", 0, 0, 0], ["Fe", "4b", 0, 0.5, 0.2457], ["Si", "2a", 0, 0, 0.3739], ["P", "2a", 0, 0, 0.6293]], "relaxed_in": "r²SCAN", "starting_structure": "a calculated one from the Open Quantum Materials Database"}, "ground_state": {"method": "r²SCAN", "program": "dft", "energy_above_hull_meV_per_atom": 79, "magnetic_order": "antiferromagnetic"}, "notes_on_the_results": {"notes": ["At Fe, Si and P, a coarser mesh of k-points may change the gradient by up to a quarter, or by 0.04 × 10²¹ V/m² where it is small.", "The remaining notes are on the crystal's structure and ground state.", "DFT often gives a metal weak moments that the real one lacks, so this one's may not be real."]}, "run_times": {"this_property": ["r²SCAN single point with electric field gradients, 2 runs (10 atoms, spin-polarised): 56 s (1,440 k-points) and 76 s (2,904 k-points) on 16 vCPUs (AMD EPYC)."]}}